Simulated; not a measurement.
{"material": "amorphous SiO₂/largely crystalline HfO₂ with an oxide layer of 50% Ba and 50% La, at 3.6×10¹⁴ cations/cm²", "family": "thinner and thicker dipole layers between amorphous silica and largely crystalline hafnia", "design": {"dopant": "La", "codopant": "Ba", "share": 50, "cations": 4}, "added_cations_1e14_per_cm2": {"Ba": 1.81, "La": 1.81}, "method": "Learned potentials made this structure. NEP89 quenched the two films, and PET-MAD relaxed them, and then, with every mass set to 25 u, melted the middle of the stack at 5000 K, held it at 3200 K for 4.5 ps, cooled it to 1400 K in 9 ps and then to 100 K, and relaxed it. r²SCAN at 500 eV (PAW, Γ point, dipole correction) then relaxed it for up to 12 steps, towards 0.12 eV/Å. Atoms tagged 0 stayed where the potentials put them, and those tagged 2 moved as one body. The undoped stacks' and crystalline oxides' values were calculated beforehand in the DFT code, with the same PAW files. A threshold shift is the vacuum step of a blank, which is the same stack with a layer of HfO₂, less this stack's. The blank's layer has as many cations as this one. What HSE06 adds to the blank is taken from a blank with eight. No cell was tested for whether bonds still join the silica to the hafnia.", "check_against_measurements": "At this dose the method failed its check. With La, Al and Y, mean shifts from the blank were 0.165 V off, where predicting no shift gives 0.166, though the three came out in the measured order. From the stack with no layer, which wasn't the check's zero, they were 0.05 V off. The measured values were interpolated or scaled from other doses, and the other elements and quantities are unchecked at this one. No measured shift was compared for Ba. Measured with La alone, in other stacks: −55 mV for each 10¹⁴/cm² (Suarez-Segovia et al., IEEE Electron Device Letters), and −0.35 V from a cap of unknown dose (Sato et al., VLSI Symposium 2008).", "limits": "There is no silicon channel, gate metal or fixed charge, and the layer was put at the interface by hand. The potentials have no explicit long-range electrostatics. PET-MAD's energies favour large dipoles more than r²SCAN's do, so it probably exaggerates differences between layers. The slab's free faces can set its gap. The melt's height is fixed by an assumed volume for each oxide, which the added thickness mostly repeats.", "note": "This is one small glass. Its step scatters from glass to glass by 0.6 to 1.2 V, depending on the layer, so only the mean of many is a prediction. A state's shares are as the DFT code divides it among the atoms, and another division would give other shares.", "zero_of_the_shifts": "The blank only adds HfO₂ to HfO₂, which should shift nothing, yet its vacuum step lies 0.21 ± 0.05 V from that of the stack with no layer, for an unknown cause. So the zero of these shifts is unsure by about that much, and those from the blank were mostly more negative than the measured ones.", "threshold_shift_of_all_cells_V": {"mean": -0.642, "standard_error": 0.069, "cells": 128, "mean_from_the_stack_with_no_layer": -0.429}, "r2SCAN": {"vacuum_step_hafnia_less_silica_eV": -0.781, "slab_gap_eV": 4.423, "highest_filled_state_shares": {"O": 0.95, "Si": 0.0, "Hf": 0.04, "La": 0.0, "Ba": 0.0}, "lowest_empty_state_shares": {"O": 0.4, "Si": 0.01, "Hf": 0.58, "La": 0.01, "Ba": 0.0}, "threshold_shift_V": -0.574, "largest_force_left_eV_per_angstrom": 0.115, "dopants": {"Ba": {"effective_coordination_number": 6.32, "oxygen_bond_angstrom": 2.744, "share_of_its_oxygens_on_Si": 0.43, "share_of_its_oxygens_on_Hf": 0.64}, "La": {"effective_coordination_number": 5.83, "oxygen_bond_angstrom": 2.506, "share_of_its_oxygens_on_Si": 0.43, "share_of_its_oxygens_on_Hf": 0.71}}, "Si_O_Si_bridges": 43, "oxygens_on_one_Si": 11, "O_O_bonds": 0}, "structure_from_the_learned_potentials": {"cell_angstrom": [10.5, 10.5, 28.0], "elements": "O O O O O O Si Si O Si Si O Si Si O O O Si O O O O O Si O Si O O O O O O Si O O Si Si Si O Si O O O O Si O O O Si O O Si Si Si O Si O O O Si O Si O O O Si O O O Si O O O Hf O Hf O O Hf O O O O O Hf Hf O O O O O O Hf O Hf O O O O Hf O O O O O O Hf Hf Hf Hf O O Hf O O O Hf Hf O O O Hf O O O Hf Hf Hf O Hf O O O Hf Hf O O Hf O O O O O Hf O O La Ba O Ba O La O", "tags": "010010110101110000001111100001100101110110010101000011100010001111111111211221122212122212112112111122211112121122222122212122222121121112112111111111111", "positions_angstrom": [[6.141, 8.973, 7.33], [5.05, 5.284, 17.373], [9.391, 1.949, 9.09], [10.166, 5.298, 6.284], [0.995, 7.76, 9.856], [6.963, 2.756, 8.442], [8.335, 3.187, 9.199], [3.011, 0.64, 11.755], [1.742, 6.793, 5.512], [4.171, 8.704, 10.529], [8.683, 5.002, 6.89], [8.704, 0.7, 11.187], [8.006, 2.015, 11.894], [1.601, 0.979, 18.76], [5.403, 3.307, 6.485], [3.148, 7.397, 7.689], [1.824, 9.548, 8.013], [3.17, 6.574, 6.284], [3.683, 3.306, 8.462], [4.172, 9.455, 9.079], [5.6, 7.33, 13.929], [6.519, 1.649, 12.427], [9.312, 6.668, 10.847], [3.505, 3.26, 10.078], [4.2, 7.059, 10.261], [0.199, 6.823, 6.034], [8.494, 9.266, 6.606], [4.538, 7.1, 5.556], [6.724, 8.22, 5.035], [2.073, 3.849, 10.533], [10.325, 4.081, 11.849], [7.877, 6.436, 6.669], [0.592, 8.653, 8.6], [4.605, 4.393, 10.685], [10.077, 9.801, 9.083], [9.024, 0.434, 9.584], [0.317, 7.233, 11.21], [6.15, 8.466, 12.942], [7.638, 0.006, 8.844], [7.888, 6.503, 11.586], [4.174, 0.534, 12.888], [3.407, 5.007, 6.536], [8.854, 4.558, 8.463], [1.358, 6.103, 11.726], [5.357, 8.448, 5.973], [7.621, 7.854, 12.466], [4.016, 9.436, 6.315], [2.116, 4.077, 13.243], [8.147, 7.855, 5.824], [7.968, 3.675, 6.205], [6.979, 1.038, 6.497], [7.304, 10.127, 7.318], [1.388, 4.487, 11.843], [5.186, 5.778, 9.955], [5.434, 8.877, 11.532], [4.506, 4.257, 7.451], [0.11, 7.644, 7.436], [5.345, 5.358, 8.365], [5.26, 10.235, 17.375], [3.329, 9.028, 7.763], [9.567, 7.525, 5.056], [6.842, 2.643, 6.833], [7.904, 3.216, 10.769], [6.327, 9.87, 13.799], [2.943, 9.566, 11.218], [5.616, 0.845, 13.551], [3.611, 1.743, 10.646], [1.748, 1.192, 12.544], [6.651, 6.134, 10.592], [9.282, 4.278, 13.074], [0.195, 8.336, 12.356], [8.69, 2.751, 13.199], [10.366, 3.568, 22.964], [5.295, 6.722, 18.817], [1.51, 7.87, 17.094], [10.364, 10.258, 21.438], [5.114, 9.14, 21.151], [1.971, 6.703, 14.644], [1.5, 4.822, 15.079], [5.114, 6.418, 20.952], [5.115, 3.888, 21.142], [6.862, 3.569, 22.961], [1.341, 0.281, 17.238], [8.614, 9.143, 21.145], [4.792, 1.027, 18.759], [6.864, 5.007, 21.432], [10.367, 6.374, 22.903], [10.362, 1.125, 22.915], [5.36, 2.8, 17.941], [1.613, 9.138, 21.146], [10.343, 5.187, 19.299], [3.287, 5.126, 19.316], [1.613, 7.666, 22.535], [6.115, 7.615, 16.971], [6.856, 4.176, 17.407], [8.615, 3.893, 21.149], [8.679, 10.448, 17.392], [0.084, 10.448, 19.308], [6.957, 5.261, 19.204], [7.015, 9.254, 17.828], [5.122, 1.167, 20.954], [8.614, 6.42, 20.949], [3.361, 8.814, 22.965], [6.894, 0.311, 19.299], [10.46, 7.763, 19.048], [5.21, 1.79, 14.76], [3.524, 3.969, 17.66], [1.614, 2.419, 22.54], [8.751, 6.639, 18.888], [5.114, 7.667, 22.538], [8.409, 2.867, 17.892], [6.936, 7.936, 19.351], [10.366, 5.005, 21.432], [3.365, 6.372, 22.907], [1.619, 6.415, 20.949], [10.362, 8.815, 22.962], [3.364, 10.252, 21.437], [0.947, 8.331, 14.181], [6.863, 6.375, 22.906], [6.864, 8.816, 22.964], [8.615, 1.173, 20.954], [0.001, 9.11, 17.387], [1.616, 3.886, 21.145], [8.782, 5.345, 17.239], [3.365, 3.566, 22.962], [3.365, 5.004, 21.432], [8.613, 7.67, 22.534], [5.116, 2.421, 22.536], [3.367, 1.124, 22.906], [8.909, 1.202, 18.879], [1.61, 1.166, 20.957], [8.619, 7.961, 17.339], [0.526, 3.184, 15.918], [6.864, 10.258, 21.439], [10.29, 3.88, 17.65], [2.173, 9.743, 14.616], [3.224, 3.842, 15.645], [8.615, 2.42, 22.541], [2.865, 2.154, 18.323], [1.597, 5.108, 17.304], [6.869, 1.126, 22.914], [0.318, 2.251, 18.749], [3.051, 0.045, 19.326], [1.748, 6.694, 18.746], [9.962, 8.625, 15.373], [3.564, 7.623, 18.693], [2.274, 1.461, 14.812], [3.88, 8.346, 16.002], [6.934, 4.709, 15.524], [5.184, 4.25, 13.771], [8.002, 5.284, 12.694], [7.927, 6.778, 15.333], [9.99, 5.077, 14.291]]}, "structure_after_r2SCAN": {"cell_angstrom": [10.5, 10.5, 28.0], "elements": "O O O O O O Si Si O Si Si O Si Si O O O Si O O O O O Si O Si O O O O O O Si O O Si Si Si O Si O O O O Si O O O Si O O Si Si Si O Si O O O Si O Si O O O Si O O O Si O O O Hf O Hf O O Hf O O O O O Hf Hf O O O O O O Hf O Hf O O O O Hf O O O O O O Hf Hf Hf Hf O O Hf O O O Hf Hf O O O Hf O O O Hf Hf Hf O Hf O O O Hf Hf O O Hf O O O O O Hf O O La Ba O Ba O La O", "tags": "010010110101110000001111100001100101110110010101000011100010001111111111211221122212122212112112111122211112121122222122212122222121121112112111111111111", "positions_angstrom": [[6.141, 8.973, 7.33], [5.255, 5.096, 17.207], [9.391, 1.949, 9.09], [10.166, 5.298, 6.284], [1.038, 7.736, 9.818], [6.963, 2.756, 8.442], [8.336, 3.185, 9.201], [3.078, 0.601, 11.771], [1.742, 6.793, 5.512], [4.213, 8.683, 10.518], [8.683, 5.002, 6.89], [8.741, 0.684, 11.184], [8.021, 1.989, 11.879], [1.818, 0.797, 18.602], [5.403, 3.307, 6.485], [3.148, 7.397, 7.689], [1.824, 9.548, 8.013], [3.17, 6.574, 6.284], [3.683, 3.306, 8.462], [4.172, 9.455, 9.079], [5.69, 7.233, 13.778], [6.542, 1.595, 12.385], [9.345, 6.575, 10.726], [3.521, 3.205, 10.069], [4.226, 7.038, 10.26], [0.199, 6.823, 6.034], [8.494, 9.266, 6.606], [4.538, 7.1, 5.556], [6.724, 8.22, 5.035], [2.05, 3.731, 10.446], [10.354, 3.965, 11.802], [7.877, 6.436, 6.669], [0.592, 8.653, 8.6], [4.585, 4.368, 10.681], [10.077, 9.801, 9.083], [9.03, 0.432, 9.581], [0.34, 7.135, 11.128], [6.242, 8.411, 12.848], [7.638, 0.006, 8.844], [7.947, 6.447, 11.519], [4.239, 0.52, 12.906], [3.407, 5.007, 6.536], [8.854, 4.558, 8.463], [1.38, 5.996, 11.612], [5.357, 8.448, 5.973], [7.713, 7.831, 12.347], [4.016, 9.436, 6.315], [2.202, 3.995, 13.126], [8.147, 7.855, 5.824], [7.968, 3.675, 6.205], [6.979, 1.038, 6.497], [7.304, 10.127, 7.318], [1.413, 4.385, 11.766], [5.191, 5.744, 9.963], [5.515, 8.868, 11.457], [4.506, 4.257, 7.451], [0.11, 7.644, 7.436], [5.345, 5.358, 8.365], [5.479, 10.066, 17.232], [3.329, 9.028, 7.763], [9.567, 7.525, 5.056], [6.842, 2.643, 6.833], [7.898, 3.199, 10.766], [6.41, 9.792, 13.735], [3.003, 9.521, 11.248], [5.704, 0.775, 13.549], [3.68, 1.701, 10.654], [1.799, 1.125, 12.543], [6.667, 6.058, 10.592], [9.344, 4.21, 13.044], [0.217, 8.215, 12.287], [8.694, 2.715, 13.191], [10.593, 3.381, 22.809], [5.512, 6.532, 18.659], [1.727, 7.69, 16.974], [10.591, 10.071, 21.284], [5.341, 8.953, 20.997], [2.154, 6.56, 14.515], [1.658, 4.703, 14.976], [5.341, 6.231, 20.798], [5.342, 3.701, 20.988], [7.089, 3.382, 22.807], [1.548, 0.109, 17.07], [8.841, 8.956, 20.991], [5.016, 0.856, 18.61], [7.091, 4.82, 21.278], [10.594, 6.187, 22.749], [10.589, 0.938, 22.761], [5.562, 2.632, 17.815], [1.84, 8.951, 20.992], [10.56, 5.008, 19.151], [3.49, 4.922, 19.158], [1.84, 7.479, 22.381], [6.316, 7.434, 16.831], [7.063, 3.983, 17.245], [8.842, 3.706, 20.995], [8.901, 10.264, 17.253], [0.321, 10.268, 19.144], [7.162, 5.072, 19.046], [7.226, 9.077, 17.689], [5.349, 0.98, 20.8], [8.841, 6.234, 20.795], [3.588, 8.627, 22.811], [7.117, 0.127, 19.148], [10.662, 7.582, 18.916], [5.39, 1.69, 14.796], [3.739, 3.79, 17.507], [1.841, 2.232, 22.386], [8.955, 6.454, 18.745], [5.34, 7.48, 22.384], [8.61, 2.679, 17.766], [7.146, 7.758, 19.211], [10.593, 4.818, 21.278], [3.592, 6.185, 22.753], [1.846, 6.228, 20.795], [10.589, 8.629, 22.808], [3.591, 10.066, 21.283], [1.128, 8.178, 14.038], [7.09, 6.188, 22.752], [7.092, 8.63, 22.81], [8.842, 0.986, 20.8], [0.207, 8.912, 17.261], [1.843, 3.699, 20.991], [8.969, 5.162, 17.1], [3.592, 3.379, 22.808], [3.592, 4.817, 21.278], [8.84, 7.484, 22.38], [5.343, 2.234, 22.382], [3.594, 0.937, 22.752], [9.123, 1.017, 18.729], [1.837, 0.979, 20.803], [8.823, 7.783, 17.207], [0.676, 3.023, 15.772], [7.091, 10.072, 21.285], [10.473, 3.697, 17.523], [2.346, 9.577, 14.483], [3.372, 3.698, 15.495], [8.842, 2.233, 22.386], [3.075, 1.958, 18.115], [1.779, 4.929, 17.165], [7.096, 0.939, 22.76], [0.536, 2.069, 18.592], [3.267, -0.125, 19.16], [1.953, 6.502, 18.61], [10.175, 8.448, 15.26], [3.778, 7.419, 18.564], [2.344, 1.308, 14.836], [4.065, 8.219, 15.885], [7.121, 4.554, 15.37], [5.274, 4.16, 13.672], [8.109, 5.272, 12.667], [8.101, 6.626, 15.204], [10.11, 4.986, 14.238]]}, "run_times": ["melt and quench of 2 cells with the learned potential PET-MAD, 64 runs (153 atoms): 1,863 to 4,908 s each on 4 vCPUs (AMD EPYC, Intel Xeon).", "r²SCAN relaxation, 128 runs (153 atoms): 119 to 816 s each on 16 vCPUs (AMD EPYC, Intel Xeon).", "HSE06 single point, 4 runs (153 atoms): 329 to 444 s each on 16 vCPUs (AMD EPYC)."]}